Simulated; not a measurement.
{"title": "Diffusion of In through RuTi, by Ti vacancies", "series": ["Guests in RuTi, on the Ti site", "In in intermetallic compounds, on a host atom's site"], "method": "Plane-wave PAW DFT in our DFT code, in a neutral periodic cell of the ideal crystal, of fixed size, at 0 K, with no zero-point energy or spin–orbit coupling. The learned potential PET-OMat-S 1.0 proposed starting structures, and gives none of the values. r²SCAN relaxed them with quicker settings: a 2×2×2 k-mesh, a smearing of 0.2 eV, coarser grids, larger cores for a host's late metals, and plane waves that fade out around 390 eV. r²SCAN's energies are single points at those structures, on a 5×5×5 mesh (interpolated from a coarser one) with that cutoff at 450 eV and a search for lower electronic and magnetic states, and are extrapolated from a smearing of 0.1 eV to none. PBEsol, RPBE and optB86b-vdW gave single points on the coarse mesh, with spin only where r²SCAN has moments and with those structures stretched to each one's own lattice, and take r²SCAN's correction for the mesh.", "search": "The potential found 8 forms and tried 44 paths between them. r²SCAN then made 9 relaxations, screened the saddles that could matter by single points, and made 2 climbing-image elastic bands, from bent starts. No saddle's vibrations were calculated. The search allows one vacancy, within 5.6 Å of the guest, and at most one host atom on a wrong site, so it leaves out clusters of vacancies. This is diffusion through the perfect lattice, while in a real film grain boundaries are often much faster.", "definitions": "The migration barrier is the highest saddle of the lowest path found on which the guest can travel without end, over the defect's lowest form. The pair has to travel as a whole, so the vacancy must also get round the guest, or leave it and come back. A binding energy is positive where the two attract. The activation energies are the highest saddle over the lone guest on its site, with and without the cost of making the vacancy, and hold at low temperature while few guests are paired. But where a vacancy costs less than the binding energy, most guests on these sites are paired in equilibrium, so the one with equilibrium vacancies counts from the pair, and equals the migration barrier. Clusters aren't allowed for. A guest that prefers another sort of site has to pay that difference too. A removed host atom goes to a reservoir at either of two limits. Each is where the host meets that pure element (hexagonal close-packed Ru; hexagonal close-packed Ti) or, if that comes first, where the other element's vacancies cost nothing. Each method has its own limits, which are named as in r²SCAN. These are outer bounds, which ignore antisites, the host's other compounds and any that the guest would form. A relaxation volume is by how much the defect would swell a free crystal, and directions are on the conventional cell's three axes.", "known_errors": "Against measurements, the main method's activation energies with equilibrium vacancies, taken at a pure element's chemical potential or midway between the two and not at these records' narrower limits, were 51% off on average (2.25 eV, and at worst 101% too high, for Mo in MoSi₂) for 10 cases in TiC, ZrC, NbC, NiAl, MoSi₂, TiSi₂, CoSi₂ and TiN, and 9 were too high. That misses our mark for the values. The other functionals erred alike. The cell's size and the search's limits explain a part. The rest, which wasn't tested, is probably that real samples are off stoichiometry, and diffuse by clusters of defects or along boundaries. So diffusion in a real film may be many decades faster. The barrier wasn't checked apart from the other terms. In tests, a final mesh 1.6 times as dense moved 9 barriers by 0.01 eV on average (0.4% of their size, and 0.03 eV at most), and 21 vacancies' formation energies by 0.03 eV on average (1.4% of their size, and 0.13 eV at most). Cells of twice the size moved 14 barriers by 0.09 eV on average (3.0% of their size, and 0.39 eV at most), and 12 vacancies' formation energies by 0.07 eV on average (2.3% of their size, and 0.29 eV at most). VASP in our DFT code's place moved 7 barriers by 0.01 eV on average (0.3% of their size, and 0.02 eV at most), and 4 vacancies' formation energies by 0.01 eV on average (0.3% of their size, and 0.02 eV at most). The search can miss a lower path or form. Of 53 routes that a test searched again, twice as hard and with other potentials, 4 ended with a saddle or a resting form over 0.1 eV lower, and 2 with one that much higher, by up to 23% of the barrier. Binding energies are less sure in proportion. The denser mesh moved 7 of them by 0.03 eV on average (9% of their size, and 0.06 eV at most), and the larger cells moved 10 by 0.04 eV (10%, and 0.14 eV at most).", "doubts": ["Some of these results are doubtful; see the notes after them."], "host": {"name": "RuTi", "structure": "CsCl type", "space_group": "Pm-3m (221)", "r²SCAN lattice constants, Å": [3.066, 3.066, 3.066], "r²SCAN bulk modulus, GPa": 229, "supercell": "108 sites, at least 13.01 Å from their images", "formation energy, eV per atom": {"r²SCAN": -0.85, "PBEsol": -0.75, "RPBE": -0.74, "optB86b-vdW": -0.76}, "r²SCAN mean Bader charges, e": {"Ru": -1.45, "Ti": 1.45}, "r²SCAN chemical potentials, in eV from the pure elements'": {"Ru-rich": {"Ru": 0.0, "Ti": -1.7}, "Ti-rich": {"Ru": -1.7, "Ti": 0.0}}}, "values": {"migration barrier, eV": {"r²SCAN": 2.59, "PBEsol": 2.6, "RPBE": 2.4, "optB86b-vdW": 2.52}, "vacancy's formation energy, eV": {"against pure Ti": {"r²SCAN": 3.86, "PBEsol": 3.66, "RPBE": 3.38, "optB86b-vdW": 3.44}, "Ru-rich": {"r²SCAN": 2.16, "PBEsol": 2.15, "RPBE": 1.9, "optB86b-vdW": 1.91}, "Ti-rich": {"r²SCAN": 3.86, "PBEsol": 3.66, "RPBE": 3.38, "optB86b-vdW": 3.44}}, "activation energy with equilibrium vacancies, eV": {"Ru-rich": {"r²SCAN": 4.83, "PBEsol": 4.91, "RPBE": 4.39, "optB86b-vdW": 4.59}, "Ti-rich": {"r²SCAN": 6.53, "PBEsol": 6.42, "RPBE": 5.87, "optB86b-vdW": 6.12}}, "binding energy of the lowest pair, eV": {"r²SCAN": -0.09, "PBEsol": -0.17, "RPBE": -0.09, "optB86b-vdW": -0.16}, "activation energy at a fixed concentration of vacancies, eV": {"r²SCAN": 2.67, "PBEsol": 2.76, "RPBE": 2.49, "optB86b-vdW": 2.68}, "r²SCAN binding energy of a pair 5.31 Å apart, partly with the quicker settings, eV": -0.18, "the path's highest hop that moves the guest": {"in which": "the guest moves 2.9 Å", "its top over the lowest pair, eV": {"r²SCAN": 2.41, "PBEsol": 2.41, "RPBE": 2.16, "optB86b-vdW": 2.3}}, "directions": "That barrier is for travel in all three dimensions.", "agreement": "r²SCAN, PBEsol, RPBE and optB86b-vdW put the migration barrier from 2.40 to 2.60 eV, a spread of 8% of r²SCAN's value."}, "rates": {"about": "Each is log₁₀ of a rate in s⁻¹, as ν exp(−E/kT) with that functional's energy. ν is 5.6 THz, the frequency in a sine-shaped well of the limiting hop's r²SCAN height, length and mass. That leaves out the entropy and the number of equivalent hops, which can add two or more decades, and an error of 0.1 eV is 0.75 decades at 400 °C.", "one pair's passages over the highest saddle": {"100 °C": {"r²SCAN": -22.2, "PBEsol": -22.3, "RPBE": -19.7, "optB86b-vdW": -21.3}, "400 °C": {"r²SCAN": -6.6, "PBEsol": -6.7, "RPBE": -5.2, "optB86b-vdW": -6.1}, "800 °C": {"r²SCAN": 0.6, "PBEsol": 0.6, "RPBE": 1.5, "optB86b-vdW": 0.9}}}, "the lowest form, in r²SCAN": {"form": "The guest is on a site of Ti, 0.08 Å from its centre. Empty site: Ti (3.0 Å from the guest).", "guest's nearest atoms' distances, Å": {"Ru": [2.7, 2.7, 2.7, 2.7, 2.77, 2.77, 2.77, 2.77], "Ti": [3.03, 3.03, 3.03, 3.03, 3.12]}, "guest's Bader charge, e": 0.35, "guest's Bader volume, Å³": 15.4, "guest's moment, μB": 0.0, "relaxation volume, Å³": -1.4, "atoms around the guest (x y z from it, Å)": "Ru 1.60 -1.48 1.60; Ru -1.60 -1.48 -1.60; Ru -1.60 -1.48 1.60; Ru 1.60 -1.48 -1.60; Ru 1.57 1.66 -1.57; Ru -1.57 1.66 -1.57; Ru 1.57 1.66 1.57; Ru -1.57 1.66 1.57; Ti 3.03 0.07 0.00; Ti -3.03 0.07 0.00; Ti 0.00 0.07 -3.03; Ti 0.00 0.07 3.03; Ti 0.00 3.12 0.00"}, "the highest saddle, in r²SCAN": {"on a hop in which": "an atom of Ti moves 2.88 Å", "that atom's nearest atoms' distances, Å": {"Ru": [2.36, 2.36, 2.37, 2.38]}, "guest's nearest atoms' distances, Å": {"Ru": [2.71, 2.71, 2.72, 2.72, 2.76, 2.76, 2.76, 2.76], "Ti": [3.03, 3.04, 3.07, 3.07, 3.1, 3.33]}, "guest's Bader charge, e": 0.35, "guest's Bader volume, Å³": 15.2, "guest's moment, μB": 0.0, "relaxation volume, Å³": 3.5, "atoms around the guest (x y z from it, Å)": "Ru 1.59 -1.50 -1.61; Ru 1.59 -1.50 1.61; Ru -1.57 -1.37 1.74; Ru -1.57 -1.37 -1.74; Ru -1.57 1.65 -1.57; Ru -1.57 1.65 1.57; Ru 1.58 1.64 1.56; Ru 1.58 1.64 -1.56; Ti 3.03 0.04 0.00; Ti -3.04 0.00 0.00; Ti 0.03 0.08 3.07; Ti 0.03 0.09 -3.07; Ti 0.01 3.10 0.00; Ti -1.51 -2.97 0.00"}, "path": {"about": "Energies here are r²SCAN's with the quicker settings, over form A, which is the lowest with the final ones. These hops can be repeated without end, and each round advances the guest by 2.17 Å along [1 1 0] on average.", "forms": {"A": {"energy, eV": 0.0, "form": "The guest is on a site of Ti, 0.08 Å from its centre. Empty site: Ti (3.0 Å from the guest)."}, "B": {"energy, eV": 0.05, "form": "The guest is on a site of Ti, 0.01 Å from its centre. Empty site: Ti (4.3 Å from the guest)."}}, "hops": [{"from": "A", "to": "B", "in which": "an atom of Ti moves 2.88 Å", "top, eV": 2.6}, {"from": "B", "to": "A", "in which": "an atom of Ti moves 2.88 Å", "top, eV": 2.6}, {"from": "A", "to": "A", "in which": "the guest moves 2.9 Å", "top, eV": 2.4}]}, "notes_on_the_results": {"doubts": ["A host atom's hop limits the path, and atoms can take wrong sites well under its top. Cycles with two host atoms on wrong sites weren't tried, so the barrier is an upper bound."]}, "run_times": ["r²SCAN relaxation of the perfect supercell, in our DFT code (108 atoms): 68 s on 16 vCPUs (AMD EPYC).", "r²SCAN single points at the full cutoff, on the fine mesh with a search for lower electronic states, and on the coarse mesh, in our DFT code, 2 runs (107 to 108 atoms): 961 to 984 s each on 16 vCPUs (AMD EPYC).", "single points in PBEsol, RPBE, optB86b-vdW, in our DFT code, 2 runs (107 to 108 atoms): 192 to 217 s each on 8 vCPUs (AMD EPYC).", "relaxations of a reference crystal or molecule in each functional, in our DFT code, 8 runs (2 atoms): 6 to 18 s each on 8 vCPUs (AMD EPYC).", "a search for forms and paths with the learned potential PET-OMat-S 1.0, which only proposes structures (107 atoms): 252 s on 8 vCPUs (AMD EPYC).", "a stretch of the search for the lowest path, which is many r²SCAN relaxations and elastic bands, in our DFT code (107 atoms): 67 s on one H100.", "r²SCAN single points at the full cutoff, on the fine mesh with a search for lower electronic states, and on the coarse mesh, in our DFT code, 5 runs (107 to 108 atoms): 38 to 58 s each on one H100.", "single points in PBEsol, RPBE, optB86b-vdW, in our DFT code, 2 runs (107 to 108 atoms): 11 to 28 s each on one H100.", "a search for single sites' forms with the learned potential PET-OMat-S 1.0, which only proposes structures, 2 runs (107 to 108 atoms): 41 to 243 s each on 4 vCPUs (AMD EPYC).", "r²SCAN relaxations of one site, in our DFT code, 2 runs (107 to 108 atoms): 110 to 157 s each on 8 vCPUs (AMD EPYC, AMD EPYC 9755)."]}